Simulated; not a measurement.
{"formula": "Li3BO3", "space_group": "P2_1/c", "property": "the electronic and static permittivities, Born charges and optical vibrations at Γ", "method": {"name": "the dielectric response, starting from the crystal as relaxed in r²SCAN+D4", "program": "our DFT code", "run_in": "r²SCAN+D4", "as_run": ["Our DFT code calculated the response to a field by perturbation theory in r²SCAN, and the vibrations at Γ from displacements in r²SCAN+D4, for the relaxed crystal."], "by_quantity": ["birefringence: r²SCAN, of the electrons alone, at long wavelengths; in size", "electronic permittivity: r²SCAN", "refractive index: r²SCAN, of the electrons alone, at long wavelengths"], "in_general": "Perturbation theory gives the electronic permittivity and, except in most magnets, the Born charges. Where it can't take the ground state's functional, another stands in. Harmonic vibrations give the ions' part. Against measurements, r²SCAN's electronic permittivity was typically 5% off (HSE06's 2%), at worst 31% high or 66% low, and the top frequency 3%. Across 120 crystals, r²SCAN's static permittivity was typically 4% off below 20, and 21% above. Our DFT code gives the electrons' response and force constants. A repeat uses VASP. Our own scripts take slopes where runs give only forces or Berry phases, impose symmetry and sum rules, find the modes, and apply Gonze and Lee's formulas."}, "notes": ["Our DFT code calculated the response to a field by perturbation theory in r²SCAN, and the vibrations at Γ from displacements in r²SCAN+D4, for the relaxed crystal."], "values": {"electronic_permittivity": "2.54 (in r²SCAN)", "static_permittivity": 6.6, "refractive_index": "1.594 (in r²SCAN)", "birefringence": "0.067 (in r²SCAN)", "lowest_optical_vibration_at_Γ_in_cm⁻¹": 119, "highest_vibration_at_Γ_without_the_longitudinal_shift_in_cm⁻¹": 1391, "highest_vibration_at_Γ_with_the_longitudinal_shift_in_cm⁻¹": 1411}, "structure": {"cell": {"a": 3.226, "b": 9.118, "c": 8.247, "beta": 100.9}, "sites": [["Li", "4e", 0.0085, 0.2328, 0.4826], ["Li", "4e", 0.2236, 0.023, 0.8878], ["Li", "4e", 0.408, 0.5727, 0.8671], ["B", "4e", 0.3022, 0.1862, 0.2459], ["O", "4e", 0.1349, 0.1733, 0.7217], ["O", "4e", 0.2731, 0.0935, 0.1115], ["O", "4e", 0.4736, 0.1374, 0.4018]], "relaxed_in": "r²SCAN+D4", "starting_structure": "a measured one from the Crystallography Open Database"}, "notes_on_the_results": {"notes": ["Electronic permittivity ε∞, with the ions held: 2.55 along b, and from 2.43 to 2.64 in the plane of a and c, with a mean of 2.54. Well below the gap and above the vibrations, the mean gives a refractive index of 1.594, and the birefringence is 0.067.", "Born charges in e, as means over directions, with their range over an element's sites: Li +0.98 to +1.05, B +1.89, O −1.65 to −1.63.", "Static permittivity, with the ions free and the cell held: 6.05 along b, and from 5.22 to 8.40 in the plane of a and c, with a mean of 6.56. Of the 4.02 that the ions add to the mean, 0.50 comes from the vibration at 400 cm⁻¹ (kinetic energy 82% Li and 15% O), 0.49 from that at 204 cm⁻¹ (58% O and 42% Li) and 0.39 from that at 494 cm⁻¹ (83% Li and 16% O). The polar vibrations' mean frequency, weighted by what each adds and taken over inverse squares, is 348 cm⁻¹. That leaves out those under 204 cm⁻¹, which together add only 0.08.", "Optical vibrations at Γ, without the longitudinal shift, run from 119 to 1391 cm⁻¹, and number 81. The lowest one's kinetic energy is 67% O, 23% Li and 11% B, and the highest one's 71% B and 28% O. With the field that a long polar wave brings, the highest frequency in any direction is 1411 cm⁻¹."]}, "run_times": {"this_calculation": ["Our DFT code, r²SCAN+D4 finite-difference Γ-point phonons with their ground state (28 atoms, 48 k-points): 1.9 min on 16 vCPUs (AMD EPYC).", "Our DFT code, r²SCAN DFPT permittivity and Born charges with their ground state (28 atoms, 48 k-points, 48-point k-mesh for the density and further k-points of its own for the field's response): 7 s on 16 vCPUs (AMD EPYC).", "Together these used 33 vCPU-minutes."]}}